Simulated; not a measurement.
{"formula": "Rb2AgCuF8", "space_group": "Immm", "property": "refractive index and optical absorption", "method": {"name": "r²SCAN by independent particles, moved to HSE06's gap, without excitons, local fields, phonons or spin–orbit coupling", "program": "dft"}, "notes": ["If this gap lies between the filled and the empty d levels of Ag and Cu, HSE06 may overstate it, since in pyrite it sets such levels over 1 eV farther apart than GW does (Zhang and Jiang, 2021, Front. Chem. 9, 747972). The onsets would then be too high, and the index too low.", "The onsets share the error of HSE06's gap. In our one test on a compound with trivalent Cu, Ag or Au, the mixed-valent AgO, HSE06's gap was a few tenths of an eV narrower than the measured one, though it often overstates other metals' gaps between d levels.", "Coordinates of k are in the reciprocal axes of the conventional cell.", "The remaining notes are on the crystal's structure and ground state.", "In our tests on oxides and fluorides of Cu or Ag that is beyond divalent, the gap in r²SCAN was typically 45 to 65% narrower than HSE06's, which may itself be too wide."], "caution": "Some of these results are doubtful; see the notes after them.", "structure": {"cell": {"a": 5.077, "b": 6.224, "c": 11.987}, "sites": [["Rb", "4i", 0, 0, 0.2823], ["Ag", "2b", 0, 0.5, 0.5], ["Cu", "2d", 0.5, 0, 0.5], ["F", "4h", 0, 0.1934, 0.5], ["F", "4j", 0.5, 0, 0.1607], ["F", "8l", 0, 0.3025, 0.1049]], "relaxed_in": "r²SCAN", "starting_structure": "a calculated one, made by putting other elements into a structure from the Materials Project or the Crystallography Open Database and relaxing it with the learned potential PET-OMat"}, "values": {"refractive_index_at_long_wavelengths": 1.64, "electronic_permittivity": 2.68, "refractive_index_at_589_nm": 1.67, "refractive_index_at_589_nm_by_polarisation": {"along a": 1.43, "along b": 1.8, "along c": 1.77}, "birefringence_at_long_wavelengths": 0.325, "birefringence_at_589_nm": 0.369, "abbe_number": 24, "onset_of_direct_absorption_at_1_per_μm_eV": 4.18, "onset_above_band_gap_eV": 0.33, "onset_of_direct_absorption_at_10_per_μm_eV": 4.93, "direct_absorption_at_589_nm_per_μm": 0, "efficiency_of_an_ideal_solar_cell_0.5_μm_thick_by_direct_absorption_percent": 0.0}, "ground_state": {"method": "r²SCAN", "program": "dft", "energy_above_hull_meV_per_atom": 33, "magnetic_order": "none"}, "notes_on_the_results": {"notes": ["The shift to HSE06's gap, of 1.89 eV, is probably set by d or f levels. It would then be false for the other transitions, and this spectrum far from the real one.", "Every transition is moved up by 1.89 eV, which makes the least direct gap 3.85 eV, as in HSE06. That is also its band gap.", "The transition across r²SCAN's least direct gap, at the zone-boundary point k = (0.5, 0.5, 0.5), is forbidden or nearly so: its Kane energy 2|p|²/m is under 0.01 eV. The first transition at that point whose mean Kane energy is 1 eV or more lies 2.85 eV higher.", "Direct absorption that is under 1 per μm, but can still matter in a thick piece, begins at the least direct gap of 3.85 eV.", "Some polarisation reaches 1 per μm at 4.02 eV, and at 4.23 eV all of them do, a spread of 0.21 eV. By axis, it is first reached at 4.18 eV along a, 4.16 eV along b and 4.02 eV along c. In between, the strongest absorption falls back to 0.27 per μm, at 4.12 eV.", "Up to 11 eV, the mean ε₂, smoothed by 0.1 eV, has peaks of 3.2 at 5.2 eV, 2.1 at 6.1 eV and 10 at 6.7 eV.", "In hindsight, the test on AgO probably shows no error of HSE06's."], "on_the_method": {"known_error": "In our test on pyrite, in which so large a shift was set by d levels, this method put the edge of absorption over 1 eV too high."}}, "run_times": {"this_property": ["HSE06 single point with band energies (12 atoms, 48 k-points, bands at 3 k-points): 15 s on 16 vCPUs (Intel Xeon).", "r²SCAN single point with independent-particle optics (12 atoms, 96 k-points, 48-point k-mesh for the optics, 96 bands, k·p interpolation between the k-points): 29 s on 4 vCPUs (AMD EPYC).", "r²SCAN single point with independent-particle optics (12 atoms, 96 k-points, 1 k-point for the optics, 19 empty bands): 10 s on 4 vCPUs (AMD EPYC).", "Together these used 6.6 vCPU-minutes."]}}